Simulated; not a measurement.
{"material": "amorphous In₅₇Ga₃₃Sn₁₀ oxide", "nominal_atomic_percent": {"Ga": 12.94, "In": 22.35, "O": 60.78, "Sn": 3.92}, "how_its_cells_were_made": "The learned potential PET-MAD-S 1.6 cooled 6 melts of about 101 atoms (starting temperature 3300 to 3600 K) at 73 to 78 K/ps, with its pressure corrected to DFT's, to 45% of their starting temperature, and then to 300 K in a few ps. VASP, in r²SCAN+rVV10 without spin, then relaxed each glass's atoms and volume at 0 K. Springs kept the hot anions from pairing. So fast a quench leaves more disorder than a real glass has, and the composition may really crystallise or unmix.", "cell": "Number 1 of 6. One cell's values scatter about the glass's.", "atoms_in_the_cell": {"Ga": 13, "In": 23, "O": 62, "Sn": 4}, "structure": {"method": "A learned potential's quench, last relaxed in r²SCAN+rVV10 by our DFT code.", "cubic_cell_side_angstrom": 10.83, "positions_angstrom": {"Ga": [[10.43, 5.34, 6.76], [8.42, 7.57, 3.14], [3.94, 7.4, 3.3], [9.81, 1.11, 8.46], [9.65, 10.04, 3.0], [0.86, 0.33, 5.51], [0.69, 9.96, 10.72], [9.09, 1.23, 5.19], [2.0, 2.53, 3.72], [2.1, 10.0, 7.86], [6.5, 5.56, 4.22], [3.18, 7.55, 0.41], [4.31, 1.29, 7.56]], "In": [[2.38, 1.77, 10.3], [1.88, 2.8, 7.2], [0.73, 8.23, 5.21], [5.05, 4.81, 0.56], [2.7, 5.29, 5.12], [5.1, 2.81, 4.77], [7.82, 3.67, 6.76], [4.84, 4.68, 7.66], [4.29, 7.82, 6.32], [7.7, 7.27, 6.5], [8.33, 9.99, 0.49], [6.21, 9.92, 3.91], [4.79, 1.89, 1.66], [10.04, 4.58, 3.69], [7.55, 2.54, 2.71], [9.71, 8.49, 8.42], [6.86, 10.65, 6.96], [2.0, 4.7, 1.56], [1.89, 6.72, 8.49], [8.42, 5.39, 0.93], [0.1, 7.2, 0.78], [2.65, 10.28, 2.5], [7.19, 2.28, 9.8]], "O": [[8.91, 0.93, 1.9], [7.96, 1.36, 8.05], [2.52, 7.36, 4.58], [0.58, 4.95, 5.24], [3.92, 0.36, 0.55], [8.18, 5.62, 3.2], [7.83, 9.42, 2.6], [4.74, 5.69, 9.52], [4.76, 6.32, 4.52], [2.72, 0.62, 6.91], [5.95, 3.98, 3.22], [1.08, 0.77, 0.96], [2.92, 4.11, 3.43], [10.19, 1.1, 6.64], [8.23, 6.91, 8.67], [6.69, 0.55, 0.18], [8.76, 5.58, 5.92], [0.66, 2.07, 8.77], [6.17, 4.52, 5.82], [0.45, 8.23, 9.75], [0.62, 9.69, 6.77], [1.32, 2.13, 5.32], [0.95, 3.36, 0.21], [3.77, 6.35, 1.75], [6.39, 3.13, 0.74], [2.97, 8.42, 7.84], [10.27, 9.52, 1.28], [7.67, 0.14, 5.05], [9.09, 3.64, 1.83], [9.63, 3.9, 7.71], [0.15, 7.11, 7.1], [4.47, 9.1, 2.86], [5.24, 10.8, 8.47], [0.49, 3.0, 2.82], [3.56, 2.57, 8.69], [5.96, 1.25, 3.27], [6.97, 8.97, 10.03], [3.26, 1.36, 3.12], [5.85, 7.01, 7.48], [2.01, 10.59, 9.56], [7.05, 7.51, 4.46], [9.34, 2.4, 10.2], [3.54, 3.36, 0.76], [2.02, 6.26, 10.6], [8.92, 7.37, 1.32], [3.29, 6.0, 7.0], [1.99, 8.78, 1.14], [3.61, 3.54, 6.12], [8.57, 2.95, 4.7], [4.55, 8.26, 10.31], [6.59, 3.79, 8.49], [1.72, 9.95, 4.32], [9.81, 10.44, 9.6], [10.0, 5.49, 10.42], [1.15, 4.72, 8.11], [0.47, 5.85, 2.35], [8.35, 9.16, 7.04], [10.35, 0.48, 4.09], [5.39, 9.49, 5.8], [6.6, 6.17, 0.48], [9.92, 8.38, 3.95], [5.65, 1.64, 6.39]], "Sn": [[10.63, 3.9, 9.45], [10.4, 2.13, 1.24], [6.35, 7.08, 9.49], [5.28, 10.12, 10.32]]}}, "density": {"method": "The volume that VASP's r²SCAN+rVV10 gave after the learned potential's quench.", "known_error": "It was 4% from the measured density (root mean square) in 45 oxide glasses and dense films.", "g_per_cm3": 6.55}, "thermal_conductivity": {"method": "Calculated by the harmonic theory of Allen and Feldman, in r²SCAN+rVV10 without spin, by our plane-wave PAW DFT code. That relaxed the cell's atoms again at its volume, to 0.003 eV/Å, and found its force constants by perturbation theory, at 500 eV and Γ. They were interpolated to 4×4×4 wavevectors, with the long-ranged forces of the Born charges. A mode's diffusivity sums its couplings to the others by the heat flux, and we gave that sum's delta function a Gaussian's standard deviation of 1 meV, which is four spacings of the lower half of the modes. The modes have Bose–Einstein statistics, and the structure is frozen at every temperature. Anharmonicity, the long free paths of sound waves, any electrons' heat and a film's interfaces are left out.", "known_error": "It usually reads low, and it failed its check on films. For about 55 bulk oxide glasses at room temperature, it gave a median 0.8 of the measured value, and 0.65 to 1.1 for eight in ten. About a quarter of those were measured as diffusivities, which we multiplied by our own heat capacities. For 19 oxide and nitride films the median was 0.8 too, but that range was 0.5 to 1.6, and it predicted the changes between one laboratory's films no better than assuming none. In–Zn and In–Ga–Zn oxides read 0.45 to 0.75, and no oxide of Hf or Zr could be checked. Other temperatures are nearly unchecked, and the cold values can be much lower still, as Si₃N₄'s was at 100 K.", "at_300_k_w_per_m_k": 0.82, "along_x_y_and_z_at_300_k_w_per_m_k": [0.808, 0.838, 0.813], "by_temperature_w_per_m_k": {"100 K": 0.444, "150 K": 0.593, "200 K": 0.698, "250 K": 0.77, "300 K": 0.82, "400 K": 0.88, "500 K": 0.913, "600 K": 0.932}}, "dielectric_response": {"method": "Perturbation theory in r²SCAN+rVV10 by our DFT code, on a shifted 2×2×2 mesh, with the ions' part from the harmonic modes at Γ. One soft mode can dominate that part in a cell.", "known_error": "These weren't themselves checked against measurements. In 356 oxide cells both constants were a median 2% above those of a method in VASP, whose static constant erred by about 25% against measured oxides. That one was 1.6 to 1.8 times too high for five of nine films with much La or Zr, and only 0.4 to 0.6 of the four highest measured constants, those of Nb₂O₅, SrTa₂O₆, LaLuO₃ and a bismuth borate.", "electronic_dielectric_constant": 4.33, "static_dielectric_constant": 15.5, "mean_born_charges_e": {"Ga": 2.97, "In": 3.34, "O": -2.12, "Sn": 3.96}}, "run_times": ["r²SCAN+rVV10 relaxation, perturbation theory with a field and Allen–Feldman sums in our DFT code (102 atoms): 810 s on 16 vCPUs (AMD EPYC)."]}